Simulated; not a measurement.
{"formula": "MgSnGe2Cl8", "space_group": "P-1", "property": "relaxed structure and formation energy", "method": {"name": "r²SCAN+rVV10", "program": "dft", "known_error": "On layered crystals in our tests, it missed measured formation enthalpies by 0.08 eV per atom and volumes by 1.9% on average. Its competing phases and elements may have used any of our builds. Put on one zero, their energies agreed within 0.13 meV per atom in nine of ten, but about one magnetic run in fifty ended in another state."}, "notes": ["The values with spin–orbit coupling rest on a further run, with no atom moved. All the others leave it out.", "The hull is built from a list of measured and predicted phases of these elements, in the same method. Most of those were relaxed by a learned potential and then loosely by DFT, which in a few left the potential's cell as it was.", "A label such as Cl1 counts that element's sites, in the structure's order.", "Through its 6 Cl, Mg shares edges with 2 Sn, and corners with 6 Ge. Through its 6 Cl, Sn shares edges with 2 Mg, and corners with 6 Ge. Through its 4 Cl, Ge shares corners with 3 Mg and 3 Sn.", "The formation energy is relative to hcp Mg, grey Sn, diamond Ge and Cl₂ molecules.", "Our list of phases has no other structure of this formula, so none was compared.", "The gap of a halide in r²SCAN+rVV10 is typically 25 to 35% too narrow, by our tests."], "structure": {"cell": {"a": 5.908, "b": 6.652, "c": 8.063, "alpha": 88.38, "beta": 91.74, "gamma": 87.55}, "sites": [["Mg", "1a", 0, 0, 0], ["Sn", "1b", 0, 0, 0.5], ["Ge", "2i", 0.4758, 0.4425, 0.7654], ["Cl", "2i", 0.2104, 0.8209, 0.7863], ["Cl", "2i", 0.2247, 0.315, 0.9603], ["Cl", "2i", 0.2819, 0.8858, 0.2332], ["Cl", "2i", 0.2619, 0.3489, 0.5298]], "relaxed_in": "r²SCAN+rVV10", "before_relaxation": {"source": "a calculated one from the Alexandria database", "space_group": "P-1", "cell": {"a": 6.216, "b": 6.659, "c": 8.201, "alpha": 88.9, "beta": 89.91, "gamma": 87.36}, "sites": [["Mg", "1a", 0, 0, 0], ["Sn", "1b", 0, 0, 0.5], ["Ge", "2i", 0.4639, 0.452, 0.7642], ["Cl", "2i", 0.1998, 0.8182, 0.7805], ["Cl", "2i", 0.2457, 0.3086, 0.9717], ["Cl", "2i", 0.2514, 0.859, 0.227], ["Cl", "2i", 0.2755, 0.3338, 0.5322]]}}, "values": {"formation_energy_eV_per_atom": -1.278, "energy_above_hull_meV_per_atom": 65, "cohesive_energy_eV_per_atom": 3.27, "band_gap_eV": 3.07, "gap_is_direct": false, "least_direct_gap_eV": 3.25, "density_g_per_cm3": 3.0, "volume_Å3_per_atom": 26.36, "magnetic_order": "none", "formation_energy_with_spin_orbit_eV_per_atom": -1.275, "band_gap_with_spin_orbit_eV": 3.0, "least_direct_gap_with_spin_orbit_eV": 3.21, "dimensions_of_bonding": 2, "is_polar": false, "nearest_neighbours_Å": {"Ge–Cl": 2.36, "Mg–Cl": 2.46, "Sn–Cl": 2.8}, "neighbours": {"Mg": "6 Cl (2 at 2.46 and 4 at 2.55 Å) [MgCl₆ octahedron, angles 86 to 94°]", "Sn": "6 Cl (2 at 2.80 and 4 at 2.86 Å) [SnCl₆ octahedron, angles 75 to 105°]", "Ge": "4 Cl (2 at 2.36, 1 at 2.56 and 1 at 2.92 Å) [GeCl₄, with angles of 85 to 176°; 2 more Cl at 3.20 to 3.29 Å]", "Cl1": "1 Mg at 2.46 Å, 1 Sn at 2.80 Å and 1 Ge at 2.92 Å", "Cl2": "1 Ge at 2.36 Å and 1 Mg at 2.55 Å", "Cl3": "1 Mg at 2.55 Å, 1 Ge at 2.56 Å and 1 Sn at 2.86 Å", "Cl4": "1 Ge at 2.36 Å and 1 Sn at 2.86 Å (Ge–Cl–Sn 127°)"}, "shortest_distances_of_other_pairs_Å": {"Ge–Ge": 3.89}, "lowest_mixture_of_other_formulas": [{"formula": "GeCl4", "space_group": "P2_1/c", "share_of_atoms": 0.417, "formation_energy_eV_per_atom": -1.155, "structure_is_from": "the Materials Project"}, {"formula": "MgCl2", "space_group": "R-3m", "share_of_atoms": 0.25, "formation_energy_eV_per_atom": -2.229, "structure_is_from": "the Materials Project"}, {"formula": "SnCl2", "space_group": "Pnma", "share_of_atoms": 0.25, "formation_energy_eV_per_atom": -1.218, "structure_is_from": "the Materials Project"}, {"formula": "Ge", "share_of_atoms": 0.083}], "energy_above_that_mixture_meV_per_atom": 65}, "notes_on_the_results": {"notes": ["DFT reaches this structure both by itself and after a learned potential has taken the relaxation's first steps. No distortion of lower symmetry was looked for, except any that an order of spins or orbitals brings, so the crystal may be unstable against one.", "The strongest bonds, judged by their lengths, form layers, and the shortest contact between those is Ge–Cl at 2.92 Å.", "No moments survive from a start with parallel spins.", "The band gap is indirect, from the zone-boundary point k = (0, 0, 0.5) to the zone-boundary point k = (0, 0.5, 0). The least direct gap lies at a point near k = (0, 0.13, 0.5). Here k is in the reciprocal axes of the conventional cell."]}, "run_times": {"relaxation_and_ground_state": ["The learned potential PET-MAD, first guess at the structure, which DFT may not use (12 atoms): 16 s on 4 vCPUs (Intel Xeon).", "r²SCAN+rVV10 single point, 2 runs (12 atoms, spin-polarised): 11 s (36 k-points) and 14 s (32 k-points) on 16 vCPUs (Intel Xeon).", "r²SCAN+rVV10 single point (12 atoms, 24 k-points): 12 s on 4 vCPUs (Intel Xeon).", "r²SCAN+rVV10 relaxation, 4 runs (12 atoms): from 13 s (24 k-points, 7 steps) to 31 s (32 k-points, 11 steps) on 16 vCPUs (Intel Xeon), summing to 96 s.", "r²SCAN+rVV10 single point with band energies, 2 runs (12 atoms, 32 k-points): 7 s (bands at 59 k-points) and 12 s (bands at 132 k-points) on 16 vCPUs (Intel Xeon).", "r²SCAN+rVV10+SOC single point with band energies (12 atoms, 24 k-points, bands at 15 k-points): 17 s on 16 vCPUs (Intel Xeon).", "Together these used 44 vCPU-minutes."]}}